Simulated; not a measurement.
{"step": "ScI3* + Al* → ScI2* + AlI*", "face": "Al₃Sc(111)", "about": "Part of a network of reactions for the thermal atomic layer deposition of Al3Sc on itself. The slab was cut from the crystal at rev-vdW-DF2's lattice (a = 4.094 Å), and is 7.3 Å thick, with its lowest 50% of atoms held and Al and Sc outermost. In rev-vdW-DF2 it had the lowest surface energy of 9 endings of 5 low-index faces that aren't polar, each in its smallest cell, at chemical potentials midway between those of the film's equilibria with its two neighbouring solids. In rev-vdW-DF2's tests of this slab with Cl, CO and an adatom, a finer k-mesh than the energies' moved an energy of adsorption by up to 0.03 eV (2.3%), a wider cell (where the site was the same) by 0.04 eV (2.8%), and more held layers by 0.11 eV (7.6%), where the percentages are of those energies' mean size.", "method": "Plane-wave PAW DFT in our DFT code. rev-vdW-DF2 made the structures and vibrations, from starts that learned potentials proposed, and r²SCAN+rVV10, optB88-vdW and RPBE are single points on those structures. optB88-vdW is close kin to rev-vdW-DF2, so their agreement shows little, and RPBE has no dispersion, so it binds large fragments too weakly. A star marks what is adsorbed. Each fragment is alone in its cell on a clean face, where a film that grows is crowded and rough. Energies are electronic, with no zero-point energy unless they say so. The slab is Al48Sc16, with its lowest 32 atoms held, in a cell of 1.16 nm² by 25 Å, with a dipole correction. Its k-mesh is 2×2 shifted for structures and 3×3 shifted for energies, which are extrapolated from a Gaussian smearing of 0.2 eV. Each energy had a search for lower electronic states. rev-vdW-DF2's also tested for a magnet, and the other methods have spin only where it found one. Wavenumbers are with the slab held still, so by the reduced mass the stretch of a bond to one of its atoms is too low, by up to about half where that atom is much the lighter. Reactants and products are each at their lowest found, and apart, from runs that aren't among those timed here. For a metal complex that any cycle doses, a whole silane, H2, O2, O3 and N2O, that is only among the forms in which it lands from the gas. Atoms count as bonded within 1.22 times the sum of their covalent radii plus 0.1 Å, and hollows of different stacking aren't told apart.", "search": "The learned potential PET-MAD began 18 scans and 40 guesses with the bonds half made, and refined the lowest, which it also tried at 24 other places. Another learned potential climbed from 32 copies of the lowest tops. DFT tried 4 of the lowest paths, and a lower one may exist. Moves between sites and conformers are taken to be faster than the step. One calculator jumped between all these structures, which is the likely cause of any warning on its trajectory's energy.", "known_errors": ["Against 15 barriers of small molecules on Ru, Rh, Ir and NiAl, derived from measurements (three are those of functionals that match molecular beams, one of them RPBE), the mean absolute error was 0.41 eV (46% of the mean size) in rev-vdW-DF2, 0.50 (55%) in r²SCAN+rVV10, 0.35 (39%) in optB88-vdW and 0.16 (18%) in RPBE. On average rev-vdW-DF2 put the 7 from the gas 0.56 eV (77%) too low, the 5 splittings on the surface 0.29 eV (31%) too low and the 3 recombinations 0.28 eV (22%) too high. In rev-vdW-DF2, 29 differences between them of over 0.2 eV (0.87 on average) were 58% off, and 86% had the right sign. So rev-vdW-DF2 missed our pass mark (0.2 eV and 25%, with differences under 50% off and 85% right in sign). RPBE met it. Trends between faces are barely tested. No measured case had a halogen, a precursor or a large ligand, or was on Mo or a silicide.", "In all 26 whole reactions that were checked against tabulated enthalpies (of metal halides, carbonyls and RuO₄), all four methods put the way from the gaseous precursor to the film too far uphill, by a mean 1.6 to 1.9 eV a molecule (47% to 57% of the mean size). Their spread doesn't show this error, and how it's shared among the steps is unknown.", "A random 162 steps were searched again on PET-MAD alone, about three times as hard and from another seed. In rev-vdW-DF2 its top was over 0.1 eV lower (about 14% of a typical barrier) in 24, and that much higher in 11. Only 10 of the lower ones were converged saddles that lead to the products, and those were at most 0.5 eV lower.", "As a test of the program alone, VASP made r²SCAN+rVV10 single points on the same structures for 1099 steps of smaller fragments without spin. Its barriers differed from our DFT code's by a mean 0.004 eV (0.6% of their mean size), and by at most 0.03."], "outcome": "The top is a saddle that was converged on DFT's forces, with a negative curvature along its mode. DFT relaxations from its two sides gave the structures before and after it. Those could stop at 0.05 eV/Å, so either may be a shelf and no true minimum.", "top_above_the_reactants_eV": {"rev-vdW-DF2": 0.92, "r²SCAN+rVV10": 0.88, "optB88-vdW": 0.95, "RPBE": 0.64, "range": "0.31 eV, 37% of their mean size (0.07 eV without RPBE)"}, "reaction_energy_eV": {"rev-vdW-DF2": 0.89, "r²SCAN+rVV10": 0.83, "optB88-vdW": 0.92, "RPBE": 0.51, "range": "0.41 eV, 52% of their mean size (0.09 eV without RPBE)", "signs": "agree"}, "rates": {"about": "By transition-state theory, at kT/h over the highest in free energy of the top and the two sides, with no tunnelling, diffusion or count of equivalent paths. Where two fragments meet, a constant is per site, and is to be multiplied by both coverages. The adsorbate's atoms vibrate harmonically on a rigid slab, with imaginary modes and those under 50 cm⁻¹ raised to that, which understates the entropy of what is loosely bound.", "°C": [200, 300, 400], "forward": {"rev-vdW-DF2_zero_point_change_to_the_top_eV": 0.0, "rev-vdW-DF2_prefactor_over_the_top_at_300_°C_per_s": "2.0e+12", "log10_rate_constant_per_s": {"rev-vdW-DF2": [2.5, 4.2, 5.4], "r²SCAN+rVV10": [3.0, 4.6, 5.7], "optB88-vdW": [2.2, 4.0, 5.2], "RPBE": [5.5, 6.7, 7.5], "range": [3.3, 2.7, 2.3], "range_without_RPBE": [0.8, 0.6, 0.5]}}, "backward": {"rev-vdW-DF2_zero_point_change_to_the_top_eV": -0.01, "rev-vdW-DF2_prefactor_over_the_top_at_300_°C_per_s": "1.7e+12", "log10_rate_constant_per_s": {"rev-vdW-DF2": [11.9, 12.0, 12.0], "r²SCAN+rVV10": [11.7, 11.8, 11.9], "optB88-vdW": [12.0, 12.1, 12.1], "RPBE": [10.9, 11.2, 11.3], "range": [1.1, 0.9, 0.8], "range_without_RPBE": [0.3, 0.3, 0.2]}}}, "in_rev-vdW-DF2": {"apart": {"ScI3*": "Sc to 3 Al; I to 1 Sc (×3)", "Al*": "Al to 3 Al", "AlI*": "Al to 3 Al", "ScI2*": "Sc to 3 Al; I to 1 Sc (×2)"}, "along_the_path": {"before": {"eV_against_the_top_on_the_structures_mesh": -0.9, "parting_Sc1–I4_Å": 2.83, "forming_I4–Al5_Å": 4.06, "bonded": "Sc to 3 Al; I to 1 Sc (×3); Al to 3 Al"}, "top": {"eV_against_the_top_on_the_structures_mesh": 0.0, "parting_Sc1–I4_Å": 4.82, "forming_I4–Al5_Å": 2.56, "bonded": "Sc to 3 Al; I to 1 Sc (×2); Al to 3 Al"}, "after": {"eV_against_the_top_on_the_structures_mesh": -0.04, "parting_Sc1–I4_Å": 6.21, "forming_I4–Al5_Å": 2.52, "bonded": "Sc to 3 Al; I to 1 Sc (×2); Al to 3 Al"}}, "at_the_top": {"bonds_to_the_slab_Å": {"Sc1–Al(s)": [2.77, 2.87, 2.89], "I2–Sc(s)": [3.02], "I3–Sc(s)": [3.0], "Al5–Al(s)": [2.57, 2.58, 2.69]}, "own_bonds_Å": {"Sc1–I2": 2.8, "Sc1–I3": 2.8, "I4–Al5": 2.56}, "bader_charge_e": -0.15, "bader_charges_e": {"Sc1": 1.36, "I2": -0.64, "I3": -0.63, "I4": -0.72, "Al5": 0.46}, "work_function_eV": {"clean": 4.43, "with_it": 4.68}, "d_band_centre_of_the_bonded_atoms_when_clean_eV": 1.95, "largest_move_of_a_slab_atom_Å": 0.29, "wavenumbers_cm-1": "18i 17 24 29 45 65 69 72 80 152 168 179 220 231 353", "structure_Å": "Sc1 0.00 0.00 2.05; I2 2.04 -1.65 3.04; I3 -0.17 2.63 2.98; I4 -4.38 -0.65 3.93; Al5 -5.68 -0.24 1.76; Al(s) -0.24 -1.90 -0.12; Al(s) -1.68 0.71 -0.17; Al(s) 1.37 0.76 -0.23; Sc(s) 2.67 -1.78 0.09; Sc(s) -0.17 3.14 0.03; Al(s) -6.01 -1.97 -0.14; Al(s) -7.42 0.74 -0.04; Al(s) -4.41 0.81 -0.22"}}, "run_times": ["a search for a fragment's poses with the learned potential PET-MAD (68 atoms): 757 s on 16 vCPUs (AMD EPYC).", "a search for a step's saddles with the learned potential PET-MAD (69 atoms): 1,417 s on 16 vCPUs (AMD EPYC).", "rev-vdW-DF2 search for a saddle and its ends in our DFT code, with the learned potential PET-MAD choosing the steps, 2 runs (69 atoms): 434 to 626 s each on 16 vCPUs (AMD EPYC).", "rev-vdW-DF2 relaxation of a slab in our DFT code (64 atoms): 17 s on 16 vCPUs (AMD EPYC).", "rev-vdW-DF2 single point on a slab in our DFT code, with a search for lower electronic states, 3 runs (64 to 69 atoms): 14 to 239 s each on 16 vCPUs (AMD EPYC).", "r²SCAN+rVV10 single point on a slab in our DFT code, with a search for lower electronic states, 2 runs (64 to 69 atoms): 59 to 138 s each on 16 vCPUs (AMD EPYC).", "optB88-vdW single point on a slab in our DFT code, with a search for lower electronic states, 2 runs (64 to 69 atoms): 23 to 34 s each on 16 vCPUs (AMD EPYC).", "RPBE single point on a slab in our DFT code, with a search for lower electronic states, 2 runs (64 to 69 atoms): 12 to 27 s each on 16 vCPUs (AMD EPYC).", "searches for saddles and their ends with a learned potential, and not DFT (69 atoms): 21 s on one shared H100.", "rev-vdW-DF2 force constants of an adsorbate by finite differences in our DFT code (69 atoms): 278 s on 16 vCPUs (AMD EPYC)."]}